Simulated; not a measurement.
{"formula": "Rb2Pu2F7", "space_group": "Cmmm", "property": "magnetic ground state among collinear orders", "method": {"name": "r²SCAN+U (U = 1 eV on Pu)", "program": "dft", "known_error": "Our tests don't give its error for the magnetic order of a compound of Np or Pu, and it can choose the wrong order, or give one to a crystal that really has none."}, "notes": ["The moments are spins alone, and a site's is that within a sphere whose radius is about 0.4 of its atom's shortest bond.", "The values with spin–orbit coupling rest on a further run, with no atom moved and the spins started along c. All the others leave it out. A small change in an actinide's spin doesn't show that the coupling matters little.", "The polarisation is averaged over about 0.1 eV.", "The moments on plutonium are the spins alone, without the orbital moment, which opposes the spin and is usually as large or larger. The real moments on plutonium, and their order, may be quite different, and in many such metals they vanish. With five 5f electrons plutonium's real moment is about 1 μB at most, and with six it is zero, so a larger spin here doesn't mean a larger real moment."], "caution": "Some of these results are doubtful; see the notes after them.", "values": {"magnetic_order": "ferromagnetic", "kind_of_order_is_decided_in_this_method": false, "net_moment_μB_per_formula_unit": 10.99, "magnetisation_T": 0.58, "site_moments_μB": {"Pu": 4.83}, "spin_polarisation_at_fermi_level_percent": 97, "with_spin_orbit": {"sizes_of_spin_moments_μB": {"Pu": 4.65}, "net_spin_moment_μB_per_formula_unit": 10.71}, "without_it_on_the_same_k_points": {"sizes_of_spin_moments_μB": {"Pu": 4.83}, "net_spin_moment_μB_per_formula_unit": 10.98}, "list_of_orders": [{"order": "parallel spins", "energy_meV_per_magnetic_atom": 0}, {"order": "spins opposed in none of the Pu–Pu pairs at 3.94 Å, none at 3.97 Å, none at 4.83 Å and all at 6.35 Å", "energy_meV_per_magnetic_atom": 0.9}, {"order": "spins opposed in none of the Pu–Pu pairs at 3.94 Å, half at 3.97 Å, none at 4.83 Å and half at 6.35 Å", "energy_meV_per_magnetic_atom": 7.4}, {"order": "spins opposed in all of the Pu–Pu pairs at 3.94 Å, none at 3.97 Å, all at 4.83 Å and none at 6.35 Å", "energy_meV_per_magnetic_atom": 11.2}]}, "structure": {"cell": {"a": 7.895, "b": 8.766, "c": 6.347}, "sites": [["Rb", "4g", 0.2594, 0, 0], ["Pu", "4j", 0, 0.2245, 0.5], ["F", "2c", 0.5, 0, 0.5], ["F", "4k", 0, 0, 0.2783], ["F", "8m", 0.25, 0.25, 0.2791]], "relaxed_in": "r²SCAN+U (U = 1 eV on Pu)", "starting_structure": "a calculated one from the Alexandria database"}, "ground_state": {"method": "r²SCAN+U", "program": "dft", "energy_above_hull_meV_per_atom": 63}, "notes_on_the_results": {"notes": ["By their coarse meshes of k-points, the list's energies can be several meV off.", "The lowest calculated mixture of competing phases rests on the fitted energy of Pu, with which that metal's compounds can be off by 1 eV for each of its atoms. Alloys and other metal-rich compounds of Pu are left out in r²SCAN+U, and one of them might lower the mixture.", "The magnetic order is undecided, since the lowest states are too close to rank with confidence. One of them has opposed spins and no net moment, and the values are for another. The pairs that F bridges at over 140° are Pu–F–Pu at 4.83 Å (180°).", "This is the lowest state found from 13 collinear starts. The list's distances and energies, per Pu, are from rougher runs with fewer k-points, on the structure relaxed from parallel spins. With the full k-points, and relaxed only where that promised a gain, the best other state lies 0.7 meV per Pu higher. The list leaves out further states, from +11.7 up.", "The electrons with a U may settle in several states, and this is the lowest that a search found in this cell. A run that starts from free atoms' orbitals, with high parallel spins, ends instead in another metallic state. That lies 18 meV per atom above the lowest state that a search of the orbitals finds, with both on a starting guess that a learned potential had relaxed and DFT hadn't.", "It isn't a half-metal: the minority spin has a gap of 6.61 eV, but the Fermi level lies 0.11 eV above it.", "The crystal comes out as a metal with its U, which suits insulators: a U favours moments, and an order of charges or orbitals that would open a gap can be missed."]}}